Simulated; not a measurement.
{"formula": "HfSe3", "space_group": "Cmcm", "property": "relaxed structure and formation energy", "method": {"name": "r²SCAN+rVV10", "program": "dft", "known_error": "On layered crystals in our tests, it missed measured formation enthalpies by 0.08 eV per atom and volumes by 1.9% on average. Its competing phases and elements may have used any of our builds. Put on one zero, their energies agreed within 0.13 meV per atom in nine of ten, but about one magnetic run in fifty ended in another state."}, "notes": ["A learned potential took the relaxation's first steps, and DFT finished it. No distortion of lower symmetry was looked for, except any that an order of spins or orbitals brings, so the crystal may be unstable against one.", "The values with spin–orbit coupling rest on a further run, with no atom moved. All the others leave it out.", "The hull is built from a list of measured and predicted phases of these elements, in the same method. Most of those were relaxed by a learned potential and then loosely by DFT, which in a few left the potential's cell as it was.", "In our tests the cohesive energies of 22 transition metals missed by 0.4 eV per atom on average, and a compound carries its elements' errors in proportion.", "A label such as Se1 counts that element's sites, in the structure's order.", "The formation energy is relative to hcp Hf and trigonal Se."], "caution": "Some of these results are doubtful; see the notes after them.", "structure": {"cell": {"a": 5.403, "b": 19.08, "c": 3.726}, "sites": [["Hf", "4c", 0, 0.1731, 0.25], ["Se", "4c", 0, 0.7239, 0.25], ["Se", "8g", 0.2185, 0.9113, 0.25]], "relaxed_in": "r²SCAN+rVV10", "before_relaxation": {"source": "a calculated one from the Alexandria database", "space_group": "Cmcm", "cell": {"a": 5.449, "b": 20.331, "c": 3.749}, "sites": [["Hf", "4c", 0, 0.1774, 0.25], ["Se", "4c", 0, 0.7252, 0.25], ["Se", "8g", 0.2192, 0.902, 0.25]]}}, "values": {"formation_energy_eV_per_atom": -1.166, "energy_above_hull_meV_per_atom": 7, "cohesive_energy_eV_per_atom": 4.86, "band_gap_eV": 0.36, "gap_is_direct": false, "least_direct_gap_eV": 0.76, "density_g_per_cm3": 7.18, "volume_Å3_per_atom": 24.01, "magnetic_order": "none", "formation_energy_with_spin_orbit_eV_per_atom": -1.162, "band_gap_with_spin_orbit_eV": 0.31, "least_direct_gap_with_spin_orbit_eV": 0.73, "dimensions_of_bonding": 2, "is_polar": false, "nearest_neighbours_Å": {"Se–Se": 2.36, "Hf–Se": 2.71}, "neighbours": {"Hf": "8 Se (2 at 2.71, 4 at 2.73 and 2 at 2.87 Å)", "Se1": "4 Hf (2 at 2.71 and 2 at 2.87 Å)", "Se2": "1 Se at 2.36 Å and 2 Hf at 2.73 Å"}, "shortest_distances_of_other_pairs_Å": {"Hf–Hf": 3.73}, "lowest_mixture_of_other_formulas": [{"formula": "HfSe2", "space_group": "P-3m1", "share_of_atoms": 0.75, "formation_energy_eV_per_atom": -1.545, "structure_is_from": "the Materials Project"}, {"formula": "Se", "share_of_atoms": 0.25}], "energy_above_that_mixture_meV_per_atom": -7}, "measured": ["Measured on HfSe3 (P21/m): band gap 1.02 eV."], "notes_on_the_results": {"notes": ["With a gap as narrow as this crystal's, r²SCAN+rVV10 can put the wrong valley lowest, as it does in Ge.", "In a separate calculation of its elastic constants at 0 K, a strain lowered the structure's energy, so it came out mechanically unstable. These values are for it undistorted.", "Through its 8 Se, Hf shares faces with 2 Hf, edges with 4 Hf, and corners with 2 Hf.", "The strongest bonds, judged by their lengths, form layers, and the shortest contact between those is Se–Se at 3.86 Å.", "The crystal lies 7 meV per atom above another structure of this formula, one from the Materials Project in space group P2_1/m. That structure has a formation energy of −1.173 eV per atom and 23.6 Å³ per atom, and is listed with 8 atoms in its primitive cell. On its own mesh of k-points, that structure's gap is 0.6 eV in r²SCAN+rVV10 (a full calculation, which looks between those k-points, may find it up to 1 eV narrower, or closed). The Materials Project or the COD lists a sample in that space group.", "No moments survive from a start with parallel spins.", "The band gap is indirect, from the zone-boundary point k = (0, 1, 0) to a point near k = (0.49, 0, 0.01). The least direct gap lies at a point near k = (0.48, 0, 0). Here k is in the reciprocal axes of the conventional cell.", "In r²SCAN+rVV10, a gap as narrow as this crystal's is often half the real one, or less."]}, "run_times": {"relaxation_and_ground_state": ["The learned potential PET-MAD, first guess at the structure, which DFT may not use (8 atoms): 12 s on 4 vCPUs (AMD EPYC).", "r²SCAN+rVV10 single point, 5 runs (8 atoms): from 7 s (60 k-points, light settings) to 17 s (256 k-points) on 4 vCPUs (AMD EPYC), summing to 53 s.", "r²SCAN+rVV10 relaxation (8 atoms, 96 k-points, 8 steps): 29 s on 4 vCPUs (AMD EPYC).", "r²SCAN+rVV10 relaxation (8 atoms, 192 k-points, 2 steps): 9 s on 16 vCPUs (AMD EPYC).", "r²SCAN+rVV10 single point with band energies (8 atoms, 120 k-points, bands at 127 k-points): 10 s on 16 vCPUs (AMD EPYC).", "r²SCAN+rVV10 single point with band energies, 3 runs (8 atoms, 120 k-points): from 12 s (bands at 31 k-points) to 17 s (bands at 37 k-points) on 4 vCPUs (AMD EPYC), summing to 41 s.", "r²SCAN+rVV10+SOC single point with band energies (8 atoms, 60 k-points, bands at 15 k-points): 18 s on 16 vCPUs (AMD EPYC).", "Together these used 19 vCPU-minutes."]}}